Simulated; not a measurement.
{"formula": "Cs2VI4Br2", "space_group": "P-1", "property": "magnetic ground state among collinear orders", "method": {"name": "r²SCAN+U+rVV10 (U = 1 eV on V)", "program": "dft", "known_error": "On oxides and halides with a U in our tests, it told rightly whether a magnet has a net moment or is an antiferromagnet in 158 of 184, missed measured ordered moments by 0.3 μB on average, and gave an order to 10 of 11 that really have none. Its competing phases and elements may have used any of our builds. Put on one zero, their energies agreed within 0.13 meV per atom in nine of ten, but about one magnetic run in fifty ended in another state."}, "notes": ["The moments are spins alone, and a site's is that within a sphere whose radius is about 0.4 of its atom's shortest bond.", "A label such as I1 counts that element's sites, in the structure's order.", "The values with spin–orbit coupling rest on a further run, with no atom moved and the spins started along c. All the others leave it out.", "The crystal's structure is within 0.1 Å of space group C2/m.", "The ground state's two gaps alone don't show whether spin–orbit coupling has inverted the bands.", "In our tests on five chlorides and bromides, the gap in r²SCAN with a U was up to 1.5 eV too narrow.", "With spin–orbit coupling a gap in r²SCAN+U+rVV10 is usually too narrow, unless the bands are inverted, so it needn't be nearer the real one than the gap without.", "A U can give moments to a compound with one d electron that really has none, as it does the metal SrVO₃, and VO₂, whose ions really pair.", "With a U, an order of the d orbitals can distort a crystal far more than it really does."], "caution": "Some of these results are doubtful; see the notes after them.", "values": {"magnetic_order": "ferromagnetic", "kind_of_order_is_decided_in_this_method": false, "net_moment_μB_per_formula_unit": 1.0, "magnetisation_T": 0.034, "site_moments_μB": {"V": 1.19, "I1": -0.03, "I2": -0.03, "Br": -0.06}, "with_spin_orbit": {"sizes_of_spin_moments_μB": {"V": 1.24}, "net_spin_moment_μB_per_formula_unit": 1.05}, "without_it_on_the_same_k_points": {"sizes_of_spin_moments_μB": {"V": 1.19}, "net_spin_moment_μB_per_formula_unit": 1.0}, "list_of_orders": [{"order": "parallel spins", "energy_meV_per_magnetic_atom": 0}, {"order": "spins opposed in none of the V–V pairs at 6.57 Å and half at 7.78 Å", "energy_meV_per_magnetic_atom": 0.2}, {"order": "spins opposed in none of the V–V pairs at 6.57 Å and all at 7.78 Å", "energy_meV_per_magnetic_atom": 0.7}, {"order": "spins opposed in all of the V–V pairs at 6.57 Å and half at 7.78 Å", "energy_meV_per_magnetic_atom": 2.6}]}, "structure": {"cell": {"a": 6.573, "b": 7.778, "c": 7.786, "alpha": 61.94, "beta": 82.18, "gamma": 81.99}, "sites": [["Cs", "2i", 0.226, 0.6516, 0.6475], ["V", "1a", 0, 0, 0], ["I", "2i", 0.2535, 0.1421, 0.6558], ["I", "2i", 0.2525, 0.6525, 0.1409], ["Br", "2i", 0.2083, 0.1309, 0.1366]], "relaxed_in": "r²SCAN+U+rVV10 (U = 1 eV on V)", "starting_structure": "a calculated one from the Alexandria database"}, "ground_state": {"method": "r²SCAN+U+rVV10", "program": "dft", "energy_above_hull_meV_per_atom": 97}, "notes_on_the_results": {"notes": ["By their coarse meshes of k-points, the list's energies can be several meV off.", "The crystal's relaxation began in space group C2/m with 9 atoms in the primitive cell, and didn't keep that symmetry.", "The magnetic order is undecided, since the lowest states are too close to rank with confidence. One of them has opposed spins and no net moment, and the values are for another.", "This is the lowest state found from nine collinear starts. The list's distances and energies, per V, are from rougher runs with fewer k-points, on the structure relaxed from parallel spins. With the full k-points, and relaxed only where that promised a gain, the best other state lies 0.2 meV per V higher. The list leaves out further states, from +2.9 up.", "The electrons with a U may settle in several states, and this is the lowest that a search found in this cell. The orbitals with a U have less symmetry than the starting structure, and the atoms were free to follow."]}}